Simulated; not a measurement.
{"formula": "GdPdBi", "space_group": "F-43m", "property": "magnetocrystalline anisotropy and orbital moments", "method": {"name": "r²SCAN with spin–orbit coupling, in the projected form, by second variation, and then self-consistently", "program": "dft", "known_error": "On insulators of Gd and Eu in our tests, the results that passed our checks missed the measured anisotropy by up to 0.4 meV for each such atom. r²SCAN has no unique form for spins that can tilt. On 60 random magnets with small cells, in the DFT code but with older PAW data and coarser k-meshes, the spin–orbit part in its multicollinear form, which we trust less, differed from the projected form's by a median of 21%, and had the other sign for 6."}, "notes": ["In the calculated order, spins are opposed in half of the Gd–Gd pairs at 4.73 Å and in all at 6.69 Å. The real crystal's pattern can be another.", "A half-filled f shell has next to no orbital moment, so its own anisotropy is small. In our tests on gadolinium and on compounds of it and of europium, the results that passed our checks missed the measured anisotropy by up to 0.4 meV for each such atom in insulators, in r²SCAN, and by up to 1.8 in metals, in PBEsol.", "The anisotropy is for 0 K, and includes the dipolar energy. We haven't tested the orbital moments against measurements.", "The remaining notes are on the crystal's structure and ground state.", "The ground state's two gaps alone don't show whether spin–orbit coupling has inverted the bands.", "Without spin–orbit coupling, the gap in r²SCAN+rVV10 of a compound of Pb, Bi or Po can be far wider than the real one, as it is in PbTe and Bi₂Te₃.", "With spin–orbit coupling a gap in r²SCAN+rVV10 is usually too narrow, unless the bands are inverted, so it needn't be nearer the real one than the gap without.", "r²SCAN+rVV10 can choose the wrong magnetic order, or give one to a crystal that really has none."], "structure": {"cell": {"a": 6.694}, "sites": [["Gd", "4a", 0, 0, 0], ["Pd", "4c", 0.25, 0.25, 0.25], ["Bi", "4b", 0.5, 0.5, 0.5]], "relaxed_in": "r²SCAN+rVV10", "starting_structure": "a calculated one from the Materials Project"}, "values": {"anisotropy_constant_MJ_per_m3": -0.71, "anisotropy_energy_meV_per_magnetic_atom": -0.33, "easy_plane_at_right_angles_to": "[1 −1 1]", "direction_is_clear_of_the_known_error": false, "orbital_moments_μB": {"spins along [1 −1 1]": {"Gd": -0.004, "Pd": 0.005}, "spins along [110]": {"Gd": -0.009, "Pd": 0.002}}}, "ground_state": {"method": "r²SCAN+rVV10", "program": "dft", "energy_above_hull_meV_per_atom": 0, "magnetic_order": "antiferromagnetic"}, "notes_on_the_results": {"notes": ["Spin–orbit coupling is added to the collinear state by second variation, and then self-consistently. In r²SCAN the spin moments within atomic spheres are Gd ±7.06 μB. Without spin–orbit coupling, and on a rough k-mesh, the gap is about 0.3 eV. With the coupling, the narrowest in the self-consistent runs is 0.12 eV.", "The spins come out lying in the plane at right angles to [1 −1 1]. Along [1 −1 1] they cost 0.334 meV per magnetic atom more, so K = −0.71 MJ/m³, to within about 0.03 from the k-points and their smearing. K is less than semilocal functionals can miss by for half-filled f shells, so which direction is easier isn't settled. The order has less symmetry than the crystal, and this is for the domain whose spins are reversed by the shortest step along [101] and kept by that along [011].", "In meV per magnetic atom, the energy along [110] less that along [1 −1 1] is made of −0.124 from spin–orbit coupling in second variation, −0.010 from making it self-consistent and −0.201 from the dipolar fields between the atoms (without a sample's shape). Half the change in each element's spin–orbit energy is Gd −0.052, Pd +0.004, Bi −0.076. That splits what two elements cause together equally between them, and would add up to the first part if second order were exact.", "Orbital moments are means over a site's atoms, projected on orthogonalised (Löwdin) atomic orbitals, in second variation, and positive where parallel to the atom's spin.", "The dipolar part is summed over the spin density of the run without spin–orbit coupling. It leaves out each atom's field on itself, taking an atom to be all the points that lie nearest to it.", "In its projected form, r²SCAN sees the spin density only along the direction that is being tested, so a tilt of the spins away from that direction has no exchange field.", "The finest k-mesh has 864 points, with a smearing of 0.05 eV. The directions are compared by their free energies at that smearing. The PAW data and the cutoff, of 429 eV, are the defaults of the DFT code."]}, "run_times": {"this_property": ["r²SCAN single point (6 atoms, 108 k-points, spin-polarised): 10 s on 8 vCPUs (Intel Xeon).", "NumPy and SciPy, dipolar sum over the spin density: 2 s on 8 vCPUs (Intel Xeon).", "r²SCAN single point with force-theorem magnetic anisotropy, continued from the converged state (6 atoms, 108 k-points, 864-point k-mesh for the non-self-consistent bands, spin-polarised): 77 s on 8 vCPUs (Intel Xeon).", "r²SCAN+SOC single point, 2 runs (6 atoms, 864 k-points, non-collinear): 82 s to 3.2 min each on 8 vCPUs (Intel Xeon).", "Together these used 48 vCPU-minutes."]}}